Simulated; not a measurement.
{"formula": "C12H13NO4", "space_group": "P-1", "property": "orbital make-up of the electronic states", "method": {"name": "r²SCAN+rVV10, with Löwdin's projections of the states", "program": "our DFT code", "known_error": "In our tests on 61 crystals, our DFT code and VASP agreed within 0.05 eV on a centre and 1 point on a share nine times in ten, but another choice of orbitals often changes a share by 10 to 60% of itself, and typically moves a centre by 0.1 eV, or by 0.3 for an early metal's d and 0.7 for a metal's p."}, "notes": ["Our DFT code projects the states on free atoms' orbitals, made orthogonal by Löwdin's method, and our own script averages over energy, so counts and shares are approximate.", "A shell's centre is the mean energy of the middle 80% of its filled states, over all its element's atoms, and its marks are the means around their 10% and 90% points. Its count includes its share of the bonds, so a formally empty shell has one too.", "Energies are from the valence-band top, and states are counted down to −12 eV. A shell may have gaps between its marks, so its centre is a mean and needn't be a level. Weight in a distant band can pull a mark far out, and the centre too.", "The shares of the highest filled and the lowest empty state are means over any states that are degenerate with them. Those within 0.3 eV can differ, since a flatter band nearby can outweigh that state.", "The rest of the states lies in shells that aren't named, such as most elements' outer s, or in no orbital, as between the atoms.", "The remaining notes are on the crystal's structure and ground state.", "In a crystal of molecules, the gap in r²SCAN+rVV10 was typically 35 to 45% narrower than by G₀W₀ in our tests."], "caution": "Some of these results are doubtful; see the notes after them.", "values": {"filled_shells": {"C 2p": {"electrons_per_atom": 2.7, "centre_eV": -5.21, "lower_mark_eV": -9.3, "upper_mark_eV": -1.4}, "H 1s": {"electrons_per_atom": 0.7, "centre_eV": -5.82, "lower_mark_eV": -9.8, "upper_mark_eV": -3.1}, "O 2p": {"electrons_per_atom": 4.4, "centre_eV": -4.07, "lower_mark_eV": -7.9, "upper_mark_eV": -1.5}, "N 2p": {"electrons_per_atom": 3.8, "centre_eV": -5.98, "lower_mark_eV": -10.5, "upper_mark_eV": -0.9}}, "shares_within_0.3_eV_of_the_valence_band_top_percent": {"C 2p": 73, "N 2p": 15, "O 2p": 11, "H 1s": 1, "the rest": 1}, "shares_within_0.3_eV_of_the_conduction_band_bottom_percent": {"C 2p": 82, "O 2p": 12, "H 1s": 1, "the rest": 4}, "shares_of_the_highest_filled_state_percent": {"C 2p": 79, "N 2p": 10, "O 2p": 10, "H 1s": 1, "the rest": 1}, "shares_of_the_lowest_empty_state_percent": {"C 2p": 83, "O 2p": 12, "H 1s": 2, "the rest": 4}}, "structure": {"cell": {"a": 4.931, "b": 9.747, "c": 11.642, "alpha": 83.17, "beta": 75.67, "gamma": 92}, "sites": [["C", "2i", 0.0158, 0.0725, 0.1783], ["C", "2i", 0.0446, 0.0578, 0.7517], ["C", "2i", 0.0751, 0.916, 0.3466], ["C", "2i", 0.1537, 0.7259, 0.4912], ["C", "2i", 0.1358, 0.5441, 0.6449], ["C", "2i", 0.1917, 0.1721, 0.2031], ["C", "2i", 0.1856, 0.6372, 1.0102], ["C", "2i", 0.2118, 0.166, 0.782], ["C", "2i", 0.2543, 1.0166, 0.3703], ["C", "2i", 0.3127, 0.1433, 0.2989], ["C", "2i", 0.3748, 0.1533, 0.8592], ["C", "2i", 0.4803, 0.7229, 0.1195], ["H", "2i", -0.0238, 0.4672, 0.6992], ["H", "2i", 0.0745, 0.6797, 0.9458], ["H", "2i", 0.0735, 0.9074, 0.8978], ["H", "2i", 0.0369, 0.5831, 0.0893], ["H", "2i", 0.2069, 0.2445, 0.5581], ["H", "2i", 0.2391, 0.2721, 0.1484], ["H", "2i", 0.2037, 0.2703, 0.7388], ["H", "2i", 0.208, 0.6113, 0.7013], ["H", "2i", 0.3144, 0.4954, 0.594], ["H", "2i", 0.3443, 0.9956, 0.4457], ["H", "2i", 0.3365, 0.5665, 0.9697], ["H", "2i", 0.4097, 0.0549, 0.9056], ["H", "2i", 0.4488, 0.2207, 0.3201], ["O", "2i", -0.0033, 0.6217, 0.5664], ["O", "2i", 0.3263, 0.754, 0.0401], ["O", "2i", 0.3992, 0.7555, 0.487], ["O", "2i", 0.4919, 0.6043, 0.1649], ["N", "2i", 0.0012, 0.2101, 0.5783]], "relaxed_in": "r²SCAN+rVV10", "starting_structure": "a measured one from the Crystallography Open Database"}, "ground_state": {"method": "r²SCAN+rVV10", "program": "our DFT code", "energy_above_hull_meV_per_atom": 201, "magnetic_order": "none"}, "notes_on_the_results": {"notes": ["What a shell has below the lowest energy that is counted, as in the 2s bands of N, O and F, is left out, so its count can be short. That limit may run through a band here, so the marks and centres of N 2p may depend on it.", "The remaining notes are on the crystal's structure and ground state.", "The crystal's relaxation moved far from the starting structure.", "Its volume ends 11% smaller and its cell's b ends 6% shorter than in the measured structure from which it began. The calculation leaves out thermal and zero-point expansion."]}, "run_times": {"this_property": ["Our DFT code, r²SCAN+rVV10 single point with density of states (60 atoms, 45 k-points, 360-point k-mesh for the density of states): 1.7 min on 16 vCPUs (AMD EPYC)."]}}